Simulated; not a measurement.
{"formula": "Ta4MoC4", "space_group": "I4/m", "property": "surface energy and work function", "of": {"face": "(1 1 0)", "terminations": ["TaC, with TaC at 1.01 Å and TaC at 1.93 Å beneath it as cut", "Mo, with TaC at 0.98 Å beneath it as cut"]}, "method": {"name": "r²SCAN on a slab", "program": "dft", "known_error": "In our r²SCAN tests, work functions were 0.2 eV too low on average and up to 0.7 (37 faces of 16 crystals), and five elements' mean surface energies within 21% of measurement; compounds' are untested."}, "notes": ["The surface stress is rough: in our test on one face of a metal, it went from 0.8 to 1.9 N/m with the mesh and the thickness.", "The cut breaks 27.5 Ta–Mo (3.04 to 3.16 Å), 18.3 Ta–Ta (3.08 to 3.18 Å), 9.2 Mo–C (2.19 Å) and 9.2 Ta–C (2.17 Å) bonds per nm², for the two new faces together.", "The slab's two sides differ, so its energy and stress are their means, and any pair of numbers is in the order of the terminations.", "The slab is bare and stoichiometric. A learned potential (PET-OMat) chose its cut and starting positions, from which r²SCAN relaxed it, with its middle held. A reconstruction may have been missed, and no other thickness was tried.", "The values leave out spin–orbit coupling."], "structure": {"cell": {"a": 6.94, "c": 4.446}, "sites": [["Ta", "8h", 0.1938, 0.3929, 0], ["Mo", "2a", 0, 0, 0], ["C", "8h", 0.0986, 0.6996, 0]], "relaxed_in": "r²SCAN", "starting_structure": "a calculated one from the Alexandria database", "slab": {"atoms": 27, "thickness_A": 14.7, "surface_cell": {"a": 4.45, "b": 5.39, "gamma": 65.6}}}, "values": {"mean_surface_energy_J_per_m2": 2.96, "work_function_eV": [3.53, 3.34], "mean_tensile_surface_stress_averaged_over_directions_N_per_m": 1.4, "outer_atoms_move_out_from_slab_middle_A": [{"Ta": -0.14, "C": 0.07}, {"Mo": -0.29}]}, "ground_state": {"method": "r²SCAN", "program": "dft", "energy_above_hull_meV_per_atom": 0, "magnetic_order": "none"}, "notes_on_the_results": {"notes": ["Another cut of this face gives 3.01 J/m²."]}, "run_times": {"this_property": ["The learned potential PET-OMat, first guess at the structure, which DFT may not use (9 atoms): 10 s on 4 vCPUs (AMD EPYC).", "The learned potential PET-OMat, screening and relaxations of candidate slabs, 3 runs (at most 112 atoms): from 47 s (1 face) to 2.1 min (14 faces) on 16 vCPUs (AMD EPYC), summing to 3.8 min.", "r²SCAN relaxation in a fixed cell (45 atoms, 36 k-points, cell with vacuum, 5 steps): 67 s on 4 vCPUs (Intel Xeon 6975P-C).", "r²SCAN single point, 2 runs: 90 s (45 atoms, 64 k-points, cell with vacuum) and 1.7 min (9 atoms, 1,920 k-points) on 4 vCPUs (Intel Xeon).", "r²SCAN relaxation in a fixed cell, 3 runs (cell with vacuum, 7 steps): from 38 s (27 atoms, 81 k-points) to 74 s (54 atoms, 35 k-points) on 16 vCPUs (AMD EPYC), summing to 2.5 min.", "r²SCAN single point, 6 runs: from 21 s (9 atoms, 2,178 k-points) to 75 s (54 atoms, 77 k-points, cell with vacuum) on 16 vCPUs, summing to 4.3 min.", "Together these used 3.1 vCPU-hours.", "These runs were for 4 cuts of its faces together."]}}